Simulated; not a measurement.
{"material": "amorphous La₀.₆Hf₀.₄O₁.₇ on GaN", "family": "amorphous insulators on GaN and silicon carbide", "design": {"channel": "GaN", "host": "La", "guest": "Hf", "share": 0.4, "nitrogen": 0}, "what": "one periodic stack of amorphous La₀.₆Hf₀.₄O₁.₇ and GaN(0001), with two interfaces", "formula": "Ga120Hf15La22H18N120O72", "method": "Quenched from the melt with the learned potential PET-MAD, and partly relaxed in r²SCAN with the channel's inner planes held. The barriers use this stack's line-up, HSE06 edges for the channel, and dielectric-dependent PBE0 edges for the vibrating glass. The channel is two mirrored halves, whose backs are capped with hydrogen and face each other across a gap.", "check_against_measurements": {"summary": "Barriers for holes were compared with 18 photoemission values from three groups, mostly of simple oxides on GaN. A change of insulator within one group's values was 0.63 eV off, against 1.03 eV for predicting no change, but among the metal oxides alone it was hardly better than predicting no change. Barriers for electrons failed the same check (1.6 eV off, no better than no change), and oxynitrides, the interface's own dipole and the other properties are unchecked.", "properties": {"barrier for holes": {"bar": "missed, with an error in a change of 0.63 eV, where 0.5 was allowed and predicting no change gives 1.03", "least_change_taken_as_resolved": "0.65 eV"}}, "failed": {"barrier for electrons": "an error in a change of 1.63 eV, against a bar of 0.50 and 1.60 for predicting no change"}}, "known_limit": "Against 12 measured cases on GaN and SiC, ten of this method's conduction edges were within about 0.8 eV, as often high as low. MgO's was about 3 eV too low, and that of an oxide of Al and Ti 1.5 eV too high. So a change in the barrier for electrons between insulators was no better than predicting none.", "caveats": ["By our own rule, a cell is partly crystallised if its cations' strongest Bragg peak is over half a perfect crystal's. Glassy ones have 0.15 to 0.4 of it, and some lie between.", "The hybrid's gaps of these glasses can miss those of real films by about 2 eV either way. Silica's is 9.9 eV against a measured 8.9 (Afanas'ev and Stesmans, 2000), and MgO's barriers on GaN are 2.3 eV for holes and 0.1 for electrons, against a measured 1.2 and 2.8 (Supardan and colleagues, 2019)."], "against_photoemission": "This very pair wasn't compared. In the check's La₂O₃ on GaN, the barrier for holes is 0.97 eV below one group's measured value. This design may miss by another amount.", "quench_ps": 14.1, "partly_crystallised": false, "strongest_bragg_peak_of_the_cations": 0.38, "barriers_ev": {"electrons": 1.4, "holes": 1.115}, "r2scan_gap_at_one_k_point_ev": 2.424, "largest_force_left_ev_angstrom": 0.111, "structure_from_learned_potential": {"lattice_angstrom": [[9.567, 5.524, 0.0], [-9.567, 5.524, 0.0], [0.0, 0.0, 46.028]], "sites_fractional": [["Ga", 0.0055, 0.5151, 0.6093], ["Ga", 0.1725, 0.8389, 0.6135], ["Ga", 0.9968, 0.0023, 0.612], ["Ga", 0.1615, 0.3407, 0.6098], ["Ga", 0.3325, 0.6685, 0.6115], ["Ga", 0.339, 0.1754, 0.6115], ["Ga", 0.4984, 0.5074, 0.6084], ["Ga", 0.6663, 0.8375, 0.6092], ["Ga", 0.5004, 0.001, 0.6002], ["Ga", 0.6712, 0.3331, 0.6096], ["Ga", 0.8274, 0.6644, 0.6091], ["Ga", 0.8347, 0.1691, 0.605], ["N", 0.1728, 0.6771, 0.5959], ["N", 0.3339, 0.0059, 0.5965], ["N", 0.1672, 0.17, 0.598], ["N", 0.3299, 0.5038, 0.5954], ["N", 0.4975, 0.8324, 0.5949], ["N", 0.5043, 0.3392, 0.5965], ["N", 0.6657, 0.6723, 0.5947], ["N", 0.8345, 0.0001, 0.5945], ["N", 0.6657, 0.1676, 0.5933], ["N", 0.8337, 0.5013, 0.5952], ["N", 0.0028, 0.8361, 0.5985], ["N", 0.9978, 0.3429, 0.5946], ["Ga", 0.1679, 0.6683, 0.5536], ["Ga", 0.3302, 0.0003, 0.5527], ["Ga", 0.1663, 0.167, 0.5544], ["Ga", 0.3326, 0.5005, 0.5532], ["Ga", 0.4995, 0.8304, 0.5521], ["Ga", 0.5006, 0.3341, 0.5537], ["Ga", 0.6668, 0.6672, 0.5528], ["Ga", 0.8339, 0.9988, 0.5526], ["Ga", 0.6681, 0.1688, 0.5511], ["Ga", 0.8339, 0.5002, 0.5531], ["Ga", 0.0006, 0.8339, 0.5546], ["Ga", 0.001, 0.3359, 0.5526], ["N", 0.0, 0.5, 0.5392], ["N", 0.1667, 0.8333, 0.5392], ["N", 0.0, 0.0, 0.5392], ["N", 0.1667, 0.3333, 0.5392], ["N", 0.3333, 0.6667, 0.5392], ["N", 0.3333, 0.1667, 0.5392], ["N", 0.5, 0.5, 0.5392], ["N", 0.6667, 0.8333, 0.5392], ["N", 0.5, 0.0, 0.5392], ["N", 0.6667, 0.3333, 0.5392], ["N", 0.8333, 0.6667, 0.5392], ["N", 0.8333, 0.1667, 0.5392], ["Ga", 0.0, 0.5, 0.4967], ["Ga", 0.1667, 0.8333, 0.4967], ["Ga", 0.0, 0.0, 0.4967], ["Ga", 0.1667, 0.3333, 0.4967], ["Ga", 0.3333, 0.6667, 0.4967], ["Ga", 0.3333, 0.1667, 0.4967], ["Ga", 0.5, 0.5, 0.4967], ["Ga", 0.6667, 0.8333, 0.4967], ["Ga", 0.5, 0.0, 0.4967], ["Ga", 0.6667, 0.3333, 0.4967], ["Ga", 0.8333, 0.6667, 0.4967], ["Ga", 0.8333, 0.1667, 0.4967], ["N", 0.1667, 0.6667, 0.4828], ["N", 0.3333, 1.0, 0.4828], ["N", 0.1667, 0.1667, 0.4828], ["N", 0.3333, 0.5, 0.4828], ["N", 0.5, 0.8333, 0.4828], ["N", 0.5, 0.3333, 0.4828], ["N", 0.6667, 0.6667, 0.4828], ["N", 0.8333, 1.0, 0.4828], ["N", 0.6667, 0.1667, 0.4828], ["N", 0.8333, 0.5, 0.4828], ["N", 0.0, 0.8333, 0.4828], ["N", 1.0, 0.3333, 0.4828], ["Ga", 0.1667, 0.6667, 0.4403], ["Ga", 0.3333, 1.0, 0.4403], ["Ga", 0.1667, 0.1667, 0.4403], ["Ga", 0.3333, 0.5, 0.4403], ["Ga", 0.5, 0.8333, 0.4403], ["Ga", 0.5, 0.3333, 0.4403], ["Ga", 0.6667, 0.6667, 0.4403], ["Ga", 0.8333, 1.0, 0.4403], ["Ga", 0.6667, 0.1667, 0.4403], ["Ga", 0.8333, 0.5, 0.4403], ["Ga", 0.0, 0.8333, 0.4403], ["Ga", 1.0, 0.3333, 0.4403], ["N", 0.0, 0.5, 0.4264], ["N", 0.1667, 0.8333, 0.4264], ["N", 0.0, 0.0, 0.4264], ["N", 0.1667, 0.3333, 0.4264], ["N", 0.3333, 0.6667, 0.4264], ["N", 0.3333, 0.1667, 0.4264], ["N", 0.5, 0.5, 0.4264], ["N", 0.6667, 0.8333, 0.4264], ["N", 0.5, 0.0, 0.4264], ["N", 0.6667, 0.3333, 0.4264], ["N", 0.8333, 0.6667, 0.4264], ["N", 0.8333, 0.1667, 0.4264], ["Ga", 0.0, 0.5, 0.3839], ["Ga", 0.1667, 0.8333, 0.3839], ["Ga", 0.0, 0.0, 0.3839], ["Ga", 0.1667, 0.3333, 0.3839], ["Ga", 0.3333, 0.6667, 0.3839], ["Ga", 0.3333, 0.1667, 0.3839], ["Ga", 0.5, 0.5, 0.3839], ["Ga", 0.6667, 0.8333, 0.3839], ["Ga", 0.5, 0.0, 0.3839], ["Ga", 0.6667, 0.3333, 0.3839], ["Ga", 0.8333, 0.6667, 0.3839], ["Ga", 0.8333, 0.1667, 0.3839], ["N", 0.1667, 0.6667, 0.37], ["N", 0.3333, 1.0, 0.37], ["N", 0.1667, 0.1667, 0.37], ["N", 0.3333, 0.5, 0.37], ["N", 0.5, 0.8333, 0.37], ["N", 0.5, 0.3333, 0.37], ["N", 0.6667, 0.6667, 0.37], ["N", 0.8333, 1.0, 0.37], ["N", 0.6667, 0.1667, 0.37], ["N", 0.8333, 0.5, 0.37], ["N", 0.0, 0.8333, 0.37], ["N", 1.0, 0.3333, 0.37], ["H", 0.3333, 1.0, 0.3478], ["H", 0.1667, 0.1667, 0.3478], ["H", 0.3333, 0.5, 0.3478], ["H", 0.5, 0.8333, 0.3478], ["H", 0.6667, 0.6667, 0.3478], ["H", 0.6667, 0.1667, 0.3478], ["H", 0.8333, 0.5, 0.3478], ["H", 0.0, 0.8333, 0.3478], ["H", 1.0, 0.3333, 0.3478], ["Ga", 0.9991, 0.4935, 0.9986], ["Ga", 0.1668, 0.8253, 0.0015], ["Ga", 0.0044, 0.0001, 0.0073], ["Ga", 0.1667, 0.3306, 0.0018], ["Ga", 0.3327, 0.6595, 0.9993], ["Ga", 0.3168, 0.1473, 0.0002], ["Ga", 0.4967, 0.4904, 0.9981], ["Ga", 0.6662, 0.8329, 0.9983], ["Ga", 0.4934, 0.9912, 0.0013], ["Ga", 0.657, 0.3152, 0.9985], ["Ga", 0.8245, 0.6562, 0.9995], ["Ga", 0.841, 0.1682, 0.9998], ["N", 0.1648, 0.6577, 0.014], ["N", 0.3292, 0.9915, 0.0155], ["N", 0.1651, 0.1664, 0.017], ["N", 0.3351, 0.4965, 0.0138], ["N", 0.4982, 0.8269, 0.0139], ["N", 0.4912, 0.3197, 0.0123], ["N", 0.6618, 0.6623, 0.0128], ["N", 0.8343, 0.9972, 0.0137], ["N", 0.6666, 0.1553, 0.0136], ["N", 0.8275, 0.4896, 0.0123], ["N", 0.9967, 0.8268, 0.0131], ["N", 0.0012, 0.3322, 0.015], ["Ga", 0.1667, 0.6644, 0.0564], ["Ga", 0.3334, 0.9996, 0.0572], ["Ga", 0.1682, 0.1684, 0.0585], ["Ga", 0.3345, 0.5004, 0.0562], ["Ga", 0.4996, 0.8321, 0.0562], ["Ga", 0.4992, 0.332, 0.0554], ["Ga", 0.6655, 0.666, 0.0556], ["Ga", 0.8316, 0.9998, 0.0569], ["Ga", 0.6668, 0.1656, 0.0562], ["Ga", 0.8327, 0.4979, 0.0555], ["Ga", 0.9994, 0.8308, 0.057], ["Ga", 0.0001, 0.3336, 0.0568], ["N", 0.0, 0.5, 0.0703], ["N", 0.1667, 0.8333, 0.0703], ["N", 0.0, 0.0, 0.0703], ["N", 0.1667, 0.3333, 0.0703], ["N", 0.3333, 0.6667, 0.0703], ["N", 0.3333, 0.1667, 0.0703], ["N", 0.5, 0.5, 0.0703], ["N", 0.6667, 0.8333, 0.0703], ["N", 0.5, 0.0, 0.0703], ["N", 0.6667, 0.3333, 0.0703], ["N", 0.8333, 0.6667, 0.0703], ["N", 0.8333, 0.1667, 0.0703], ["Ga", 0.0, 0.5, 0.1129], ["Ga", 0.1667, 0.8333, 0.1129], ["Ga", 0.0, 0.0, 0.1129], ["Ga", 0.1667, 0.3333, 0.1129], ["Ga", 0.3333, 0.6667, 0.1129], ["Ga", 0.3333, 0.1667, 0.1129], ["Ga", 0.5, 0.5, 0.1129], ["Ga", 0.6667, 0.8333, 0.1129], ["Ga", 0.5, 0.0, 0.1129], ["Ga", 0.6667, 0.3333, 0.1129], ["Ga", 0.8333, 0.6667, 0.1129], ["Ga", 0.8333, 0.1667, 0.1129], ["N", 0.1667, 0.6667, 0.1268], ["N", 0.3333, 1.0, 0.1268], ["N", 0.1667, 0.1667, 0.1268], ["N", 0.3333, 0.5, 0.1268], ["N", 0.5, 0.8333, 0.1268], ["N", 0.5, 0.3333, 0.1268], ["N", 0.6667, 0.6667, 0.1268], ["N", 0.8333, 1.0, 0.1268], ["N", 0.6667, 0.1667, 0.1268], ["N", 0.8333, 0.5, 0.1268], ["N", 0.0, 0.8333, 0.1268], ["N", 1.0, 0.3333, 0.1268], ["Ga", 0.1667, 0.6667, 0.1693], ["Ga", 0.3333, 1.0, 0.1693], ["Ga", 0.1667, 0.1667, 0.1693], ["Ga", 0.3333, 0.5, 0.1693], ["Ga", 0.5, 0.8333, 0.1693], ["Ga", 0.5, 0.3333, 0.1693], ["Ga", 0.6667, 0.6667, 0.1693], ["Ga", 0.8333, 1.0, 0.1693], ["Ga", 0.6667, 0.1667, 0.1693], ["Ga", 0.8333, 0.5, 0.1693], ["Ga", 0.0, 0.8333, 0.1693], ["Ga", 1.0, 0.3333, 0.1693], ["N", 0.0, 0.5, 0.1832], ["N", 0.1667, 0.8333, 0.1832], ["N", 0.0, 0.0, 0.1832], ["N", 0.1667, 0.3333, 0.1832], ["N", 0.3333, 0.6667, 0.1832], ["N", 0.3333, 0.1667, 0.1832], ["N", 0.5, 0.5, 0.1832], ["N", 0.6667, 0.8333, 0.1832], ["N", 0.5, 0.0, 0.1832], ["N", 0.6667, 0.3333, 0.1832], ["N", 0.8333, 0.6667, 0.1832], ["N", 0.8333, 0.1667, 0.1832], ["Ga", 0.0, 0.5, 0.2257], ["Ga", 0.1667, 0.8333, 0.2257], ["Ga", 0.0, 0.0, 0.2257], ["Ga", 0.1667, 0.3333, 0.2257], ["Ga", 0.3333, 0.6667, 0.2257], ["Ga", 0.3333, 0.1667, 0.2257], ["Ga", 0.5, 0.5, 0.2257], ["Ga", 0.6667, 0.8333, 0.2257], ["Ga", 0.5, 0.0, 0.2257], ["Ga", 0.6667, 0.3333, 0.2257], ["Ga", 0.8333, 0.6667, 0.2257], ["Ga", 0.8333, 0.1667, 0.2257], ["N", 0.1667, 0.6667, 0.2396], ["N", 0.3333, 1.0, 0.2396], ["N", 0.1667, 0.1667, 0.2396], ["N", 0.3333, 0.5, 0.2396], ["N", 0.5, 0.8333, 0.2396], ["N", 0.5, 0.3333, 0.2396], ["N", 0.6667, 0.6667, 0.2396], ["N", 0.8333, 1.0, 0.2396], ["N", 0.6667, 0.1667, 0.2396], ["N", 0.8333, 0.5, 0.2396], ["N", 0.0, 0.8333, 0.2396], ["N", 1.0, 0.3333, 0.2396], ["H", 0.3333, 1.0, 0.2618], ["H", 0.1667, 0.1667, 0.2618], ["H", 0.3333, 0.5, 0.2618], ["H", 0.5, 0.8333, 0.2618], ["H", 0.6667, 0.6667, 0.2618], ["H", 0.6667, 0.1667, 0.2618], ["H", 0.8333, 0.5, 0.2618], ["H", 0.0, 0.8333, 0.2618], ["H", 1.0, 0.3333, 0.2618], ["La", 0.9084, 0.3496, 0.6731], ["O", 0.3135, 0.2717, 0.8513], ["O", 0.0002, 0.4733, 0.9583], ["O", 0.7134, 0.78, 0.8239], ["O", 0.2237, 0.3853, 0.9067], ["O", 0.6437, 0.2714, 0.9594], ["O", 0.7765, 0.8088, 0.9008], ["La", 0.0529, 0.3693, 0.7431], ["La", 0.6002, 0.4286, 0.6738], ["Hf", 0.7725, 0.0027, 0.823], ["Hf", 0.5473, 0.2442, 0.8736], ["O", 0.9183, 0.1832, 0.9048], ["O", 0.124, 0.4971, 0.7007], ["O", 0.4664, 0.6113, 0.8747], ["O", 0.128, 0.3466, 0.6482], ["O", 0.2722, 0.7981, 0.7814], ["O", 0.6116, 0.3086, 0.8318], ["O", 0.158, 0.7938, 0.9619], ["O", 0.9627, 0.0073, 0.8476], ["La", 0.8364, 0.9638, 0.7444], ["La", 0.2071, 0.0026, 0.8653], ["O", 0.5936, 0.7911, 0.7553], ["O", 0.705, 0.2383, 0.8927], ["O", 0.3894, 0.4006, 0.7027], ["Hf", 0.389, 0.2908, 0.7385], ["O", 0.3856, 0.1442, 0.9], ["O", 0.4882, 0.5241, 0.6477], ["Hf", 0.1875, 0.6779, 0.6794], ["O", 0.4869, 0.8524, 0.9113], ["O", 0.8964, 0.4661, 0.8514], ["O", 0.5434, 0.2546, 0.7162], ["O", 0.5709, 0.9249, 0.8125], ["O", 0.206, 0.857, 0.6538], ["O", 0.0271, 0.5635, 0.6496], ["O", 0.0141, 0.4796, 0.7898], ["O", 0.4366, 0.0394, 0.8524], ["O", 0.359, 0.1814, 0.6519], ["La", 0.7906, 0.457, 0.9318], ["La", 0.5256, 0.6111, 0.7916], ["Hf", 0.4216, 0.8023, 0.7503], ["O", 0.9603, 0.1607, 0.7008], ["O", 0.2025, 0.7975, 0.9013], ["La", 0.9427, 0.8213, 0.8086], ["O", 0.2203, 0.0793, 0.9653], ["Hf", 0.8014, 0.3916, 0.8109], ["O", 0.6486, 0.8545, 0.6486], ["O", 0.0039, 0.7617, 0.8525], ["O", 0.2165, 0.6785, 0.8452], ["O", 0.2002, 0.2768, 0.7541], ["Hf", 0.3195, 0.8109, 0.9381], ["La", 0.1737, 0.1979, 0.8042], ["O", 0.7978, 0.5701, 0.8018], ["La", 0.009, 0.8406, 0.9364], ["La", 0.737, 0.6347, 0.8663], ["O", 0.3398, 0.6883, 0.6516], ["Hf", 0.8986, 0.0034, 0.887], ["O", 0.3407, 0.664, 0.9581], ["O", 0.8222, 0.1554, 0.644], ["O", 0.4926, 0.478, 0.958], ["O", 0.6708, 0.863, 0.959], ["La", 0.1839, 0.9195, 0.749], ["O", 0.6868, 0.2917, 0.7748], ["O", 0.179, 0.9978, 0.8134], ["Hf", 0.0545, 0.6369, 0.8754], ["O", 0.8418, 0.3785, 0.722], ["La", 0.6674, 0.0736, 0.9344], ["O", 0.8128, 0.2123, 0.8264], ["La", 0.324, 0.2625, 0.9333], ["O", 0.7663, 0.853, 0.6994], ["O", 0.458, 0.973, 0.9612], ["O", 0.1693, 0.3196, 0.9622], ["O", 0.106, 0.7586, 0.7089], ["O", 0.2622, 0.0881, 0.7123], ["Hf", 0.2838, 0.4252, 0.8642], ["O", 0.7299, 0.0065, 0.8662], ["O", 0.8316, 0.163, 0.7539], ["O", 0.7933, 0.6335, 0.6477], ["O", 0.6705, 0.0773, 0.6976], ["O", 0.0771, 0.0305, 0.905], ["La", 0.9328, 0.7834, 0.6804], ["O", 0.3735, 0.7807, 0.7081], ["La", 0.5462, 0.6727, 0.9293], ["La", 0.1843, 0.2267, 0.6779], ["O", 0.6109, 0.435, 0.8926], ["O", 0.4943, 0.0107, 0.751], ["O", 0.9452, 0.818, 0.7559], ["O", 0.3136, 0.5127, 0.82], ["O", 0.6813, 0.3056, 0.6489], ["La", 0.7816, 0.5347, 0.7479], ["O", 0.9238, 0.0305, 0.793], ["O", 0.9098, 0.6506, 0.9019], ["O", 0.9706, 0.9983, 0.6528], ["O", 0.0024, 0.4531, 0.9001], ["O", 0.7471, 0.5973, 0.7056], ["La", 0.4773, 0.0908, 0.8018], ["O", 0.3427, 0.1537, 0.7725], ["O", 0.5382, 0.4614, 0.7597], ["O", 0.8238, 0.6547, 0.9595], ["Hf", 0.7993, 0.0157, 0.6736], ["La", 0.5084, 0.6773, 0.6824], ["Hf", 0.8955, 0.2898, 0.8683], ["O", 0.8744, 0.1879, 0.9599], ["Hf", 0.0453, 0.3438, 0.9347], ["O", 0.0797, 0.3299, 0.8523], ["La", 0.4671, 0.8336, 0.8611], ["Hf", 0.6811, 0.187, 0.7354], ["O", 0.317, 0.6011, 0.7675], ["La", 0.4157, 0.0518, 0.6825], ["Hf", 0.2063, 0.6093, 0.8034]]}, "structure_after_r2scan": {"lattice_angstrom": [[9.567, 5.524, 0.0], [-9.567, 5.524, 0.0], [0.0, 0.0, 46.028]], "sites_fractional": [["Ga", 0.0071, 0.5156, 0.6098], ["Ga", 0.1737, 0.8382, 0.6125], ["Ga", 0.9987, 0.0024, 0.6125], ["Ga", 0.1628, 0.3421, 0.6099], ["Ga", 0.335, 0.6686, 0.6111], ["Ga", 0.3403, 0.1747, 0.6123], ["Ga", 0.5001, 0.5064, 0.6091], ["Ga", 0.6689, 0.8384, 0.6094], ["Ga", 0.5022, 0.0022, 0.6014], ["Ga", 0.6754, 0.3362, 0.6091], ["Ga", 0.8301, 0.6664, 0.6097], ["Ga", 0.8369, 0.1699, 0.6054], ["N", 0.1746, 0.6763, 0.5956], ["N", 0.3356, 0.0066, 0.5963], ["N", 0.1689, 0.1711, 0.5983], ["N", 0.3325, 0.5038, 0.5953], ["N", 0.5001, 0.8341, 0.5951], ["N", 0.5057, 0.3384, 0.5966], ["N", 0.667, 0.6722, 0.5951], ["N", 0.837, 0.001, 0.5946], ["N", 0.6679, 0.1682, 0.5936], ["N", 0.8375, 0.5049, 0.5949], ["N", 0.0045, 0.8372, 0.5981], ["N", 0.9992, 0.3438, 0.5945], ["Ga", 0.1679, 0.668, 0.5536], ["Ga", 0.3309, 0.0006, 0.553], ["Ga", 0.1665, 0.1671, 0.5547], ["Ga", 0.333, 0.5004, 0.5534], ["Ga", 0.4997, 0.8309, 0.5525], ["Ga", 0.5005, 0.334, 0.554], ["Ga", 0.6669, 0.6671, 0.5532], ["Ga", 0.8343, 0.999, 0.5529], ["Ga", 0.6681, 0.1686, 0.5515], ["Ga", 0.8346, 0.5011, 0.5532], ["Ga", 0.0006, 0.8341, 0.5547], ["Ga", 0.001, 0.3361, 0.5528], ["N", 0.0, 0.5, 0.5392], ["N", 0.1667, 0.8333, 0.5392], ["N", 0.0, 0.0, 0.5392], ["N", 0.1667, 0.3333, 0.5392], ["N", 0.3333, 0.6667, 0.5392], ["N", 0.3333, 0.1667, 0.5392], ["N", 0.5, 0.5, 0.5392], ["N", 0.6667, 0.8333, 0.5392], ["N", 0.5, 0.0, 0.5392], ["N", 0.6667, 0.3333, 0.5392], ["N", 0.8333, 0.6667, 0.5392], ["N", 0.8333, 0.1667, 0.5392], ["Ga", 0.0, 0.5, 0.4967], ["Ga", 0.1667, 0.8333, 0.4967], ["Ga", 0.0, 0.0, 0.4967], ["Ga", 0.1667, 0.3333, 0.4967], ["Ga", 0.3333, 0.6667, 0.4967], ["Ga", 0.3333, 0.1667, 0.4967], ["Ga", 0.5, 0.5, 0.4967], ["Ga", 0.6667, 0.8333, 0.4967], ["Ga", 0.5, 0.0, 0.4967], ["Ga", 0.6667, 0.3333, 0.4967], ["Ga", 0.8333, 0.6667, 0.4967], ["Ga", 0.8333, 0.1667, 0.4967], ["N", 0.1667, 0.6667, 0.4828], ["N", 0.3333, 1.0, 0.4828], ["N", 0.1667, 0.1667, 0.4828], ["N", 0.3333, 0.5, 0.4828], ["N", 0.5, 0.8333, 0.4828], ["N", 0.5, 0.3333, 0.4828], ["N", 0.6667, 0.6667, 0.4828], ["N", 0.8333, 1.0, 0.4828], ["N", 0.6667, 0.1667, 0.4828], ["N", 0.8333, 0.5, 0.4828], ["N", 0.0, 0.8333, 0.4828], ["N", 1.0, 0.3333, 0.4828], ["Ga", 0.1667, 0.6667, 0.4403], ["Ga", 0.3333, 1.0, 0.4403], ["Ga", 0.1667, 0.1667, 0.4403], ["Ga", 0.3333, 0.5, 0.4403], ["Ga", 0.5, 0.8333, 0.4403], ["Ga", 0.5, 0.3333, 0.4403], ["Ga", 0.6667, 0.6667, 0.4403], ["Ga", 0.8333, 1.0, 0.4403], ["Ga", 0.6667, 0.1667, 0.4403], ["Ga", 0.8333, 0.5, 0.4403], ["Ga", 0.0, 0.8333, 0.4403], ["Ga", 1.0, 0.3333, 0.4403], ["N", 0.0, 0.5, 0.4264], ["N", 0.1667, 0.8333, 0.4264], ["N", 0.0, 0.0, 0.4264], ["N", 0.1667, 0.3333, 0.4264], ["N", 0.3333, 0.6667, 0.4264], ["N", 0.3333, 0.1667, 0.4264], ["N", 0.5, 0.5, 0.4264], ["N", 0.6667, 0.8333, 0.4264], ["N", 0.5, 0.0, 0.4264], ["N", 0.6667, 0.3333, 0.4264], ["N", 0.8333, 0.6667, 0.4264], ["N", 0.8333, 0.1667, 0.4264], ["Ga", 0.0, 0.5, 0.3839], ["Ga", 0.1667, 0.8333, 0.3839], ["Ga", 0.0, 0.0, 0.3839], ["Ga", 0.1667, 0.3333, 0.3839], ["Ga", 0.3333, 0.6667, 0.3839], ["Ga", 0.3333, 0.1667, 0.3839], ["Ga", 0.5, 0.5, 0.3839], ["Ga", 0.6667, 0.8333, 0.3839], ["Ga", 0.5, 0.0, 0.3839], ["Ga", 0.6667, 0.3333, 0.3839], ["Ga", 0.8333, 0.6667, 0.3839], ["Ga", 0.8333, 0.1667, 0.3839], ["N", 0.1667, 0.6667, 0.37], ["N", 0.3333, 1.0, 0.37], ["N", 0.1667, 0.1667, 0.37], ["N", 0.3333, 0.5, 0.37], ["N", 0.5, 0.8333, 0.37], ["N", 0.5, 0.3333, 0.37], ["N", 0.6667, 0.6667, 0.37], ["N", 0.8333, 1.0, 0.37], ["N", 0.6667, 0.1667, 0.37], ["N", 0.8333, 0.5, 0.37], ["N", 0.0, 0.8333, 0.37], ["N", 1.0, 0.3333, 0.37], ["H", 0.3333, 1.0, 0.3478], ["H", 0.1667, 0.1667, 0.3478], ["H", 0.3333, 0.5, 0.3478], ["H", 0.5, 0.8333, 0.3478], ["H", 0.6667, 0.6667, 0.3478], ["H", 0.6667, 0.1667, 0.3478], ["H", 0.8333, 0.5, 0.3478], ["H", 0.0, 0.8333, 0.3478], ["H", 1.0, 0.3333, 0.3478], ["Ga", 0.9978, 0.4955, 0.9988], ["Ga", 0.1632, 0.8252, 0.0016], ["Ga", 0.0198, 0.0087, 0.0012], ["Ga", 0.1664, 0.3343, 0.0025], ["Ga", 0.3329, 0.6621, 0.9994], ["Ga", 0.3124, 0.1491, 0.0026], ["Ga", 0.496, 0.4912, 0.9979], ["Ga", 0.6691, 0.8372, 0.9983], ["Ga", 0.4933, 0.9934, 0.001], ["Ga", 0.657, 0.3155, 0.9987], ["Ga", 0.8254, 0.6602, 0.9997], ["Ga", 0.8418, 0.1686, 0.9992], ["N", 0.165, 0.6591, 0.0141], ["N", 0.328, 0.9931, 0.0152], ["N", 0.1669, 0.1737, 0.0183], ["N", 0.3359, 0.4998, 0.0139], ["N", 0.4987, 0.8297, 0.0138], ["N", 0.4908, 0.3203, 0.0123], ["N", 0.6606, 0.6637, 0.0127], ["N", 0.8428, 0.0003, 0.0122], ["N", 0.6669, 0.1557, 0.0137], ["N", 0.8262, 0.4912, 0.0124], ["N", 0.9966, 0.8289, 0.0135], ["N", 0.9997, 0.3339, 0.015], ["Ga", 0.1665, 0.6648, 0.0563], ["Ga", 0.3331, 0.9992, 0.0572], ["Ga", 0.1665, 0.1678, 0.0588], ["Ga", 0.3343, 0.5006, 0.0561], ["Ga", 0.4998, 0.8325, 0.056], ["Ga", 0.499, 0.3322, 0.0556], ["Ga", 0.6653, 0.6664, 0.0555], ["Ga", 0.8347, 0.0002, 0.0555], ["Ga", 0.6671, 0.1653, 0.056], ["Ga", 0.8326, 0.4986, 0.0554], ["Ga", 0.999, 0.8326, 0.0563], ["Ga", 0.9997, 0.3336, 0.0567], ["N", 0.0, 0.5, 0.0703], ["N", 0.1667, 0.8333, 0.0703], ["N", 0.0, 0.0, 0.0703], ["N", 0.1667, 0.3333, 0.0703], ["N", 0.3333, 0.6667, 0.0703], ["N", 0.3333, 0.1667, 0.0703], ["N", 0.5, 0.5, 0.0703], ["N", 0.6667, 0.8333, 0.0703], ["N", 0.5, 0.0, 0.0703], ["N", 0.6667, 0.3333, 0.0703], ["N", 0.8333, 0.6667, 0.0703], ["N", 0.8333, 0.1667, 0.0703], ["Ga", 0.0, 0.5, 0.1129], ["Ga", 0.1667, 0.8333, 0.1129], ["Ga", 0.0, 0.0, 0.1129], ["Ga", 0.1667, 0.3333, 0.1129], ["Ga", 0.3333, 0.6667, 0.1129], ["Ga", 0.3333, 0.1667, 0.1129], ["Ga", 0.5, 0.5, 0.1129], ["Ga", 0.6667, 0.8333, 0.1129], ["Ga", 0.5, 0.0, 0.1129], ["Ga", 0.6667, 0.3333, 0.1129], ["Ga", 0.8333, 0.6667, 0.1129], ["Ga", 0.8333, 0.1667, 0.1129], ["N", 0.1667, 0.6667, 0.1268], ["N", 0.3333, 1.0, 0.1268], ["N", 0.1667, 0.1667, 0.1268], ["N", 0.3333, 0.5, 0.1268], ["N", 0.5, 0.8333, 0.1268], ["N", 0.5, 0.3333, 0.1268], ["N", 0.6667, 0.6667, 0.1268], ["N", 0.8333, 1.0, 0.1268], ["N", 0.6667, 0.1667, 0.1268], ["N", 0.8333, 0.5, 0.1268], ["N", 0.0, 0.8333, 0.1268], ["N", 1.0, 0.3333, 0.1268], ["Ga", 0.1667, 0.6667, 0.1693], ["Ga", 0.3333, 1.0, 0.1693], ["Ga", 0.1667, 0.1667, 0.1693], ["Ga", 0.3333, 0.5, 0.1693], ["Ga", 0.5, 0.8333, 0.1693], ["Ga", 0.5, 0.3333, 0.1693], ["Ga", 0.6667, 0.6667, 0.1693], ["Ga", 0.8333, 1.0, 0.1693], ["Ga", 0.6667, 0.1667, 0.1693], ["Ga", 0.8333, 0.5, 0.1693], ["Ga", 0.0, 0.8333, 0.1693], ["Ga", 1.0, 0.3333, 0.1693], ["N", 0.0, 0.5, 0.1832], ["N", 0.1667, 0.8333, 0.1832], ["N", 0.0, 0.0, 0.1832], ["N", 0.1667, 0.3333, 0.1832], ["N", 0.3333, 0.6667, 0.1832], ["N", 0.3333, 0.1667, 0.1832], ["N", 0.5, 0.5, 0.1832], ["N", 0.6667, 0.8333, 0.1832], ["N", 0.5, 0.0, 0.1832], ["N", 0.6667, 0.3333, 0.1832], ["N", 0.8333, 0.6667, 0.1832], ["N", 0.8333, 0.1667, 0.1832], ["Ga", 0.0, 0.5, 0.2257], ["Ga", 0.1667, 0.8333, 0.2257], ["Ga", 0.0, 0.0, 0.2257], ["Ga", 0.1667, 0.3333, 0.2257], ["Ga", 0.3333, 0.6667, 0.2257], ["Ga", 0.3333, 0.1667, 0.2257], ["Ga", 0.5, 0.5, 0.2257], ["Ga", 0.6667, 0.8333, 0.2257], ["Ga", 0.5, 0.0, 0.2257], ["Ga", 0.6667, 0.3333, 0.2257], ["Ga", 0.8333, 0.6667, 0.2257], ["Ga", 0.8333, 0.1667, 0.2257], ["N", 0.1667, 0.6667, 0.2396], ["N", 0.3333, 1.0, 0.2396], ["N", 0.1667, 0.1667, 0.2396], ["N", 0.3333, 0.5, 0.2396], ["N", 0.5, 0.8333, 0.2396], ["N", 0.5, 0.3333, 0.2396], ["N", 0.6667, 0.6667, 0.2396], ["N", 0.8333, 1.0, 0.2396], ["N", 0.6667, 0.1667, 0.2396], ["N", 0.8333, 0.5, 0.2396], ["N", 0.0, 0.8333, 0.2396], ["N", 1.0, 0.3333, 0.2396], ["H", 0.3333, 1.0, 0.2618], ["H", 0.1667, 0.1667, 0.2618], ["H", 0.3333, 0.5, 0.2618], ["H", 0.5, 0.8333, 0.2618], ["H", 0.6667, 0.6667, 0.2618], ["H", 0.6667, 0.1667, 0.2618], ["H", 0.8333, 0.5, 0.2618], ["H", 0.0, 0.8333, 0.2618], ["H", 1.0, 0.3333, 0.2618], ["La", 0.9097, 0.3509, 0.6739], ["O", 0.321, 0.2828, 0.8518], ["O", 0.9958, 0.4763, 0.9587], ["O", 0.7147, 0.7857, 0.8255], ["O", 0.2325, 0.3917, 0.9076], ["O", 0.6394, 0.2684, 0.96], ["O", 0.7856, 0.8176, 0.9026], ["La", 0.0502, 0.3734, 0.7449], ["La", 0.5998, 0.4171, 0.6749], ["Hf", 0.7748, 0.0095, 0.8245], ["Hf", 0.5492, 0.2479, 0.8747], ["O", 0.9255, 0.1928, 0.9044], ["O", 0.1189, 0.505, 0.7023], ["O", 0.4806, 0.6183, 0.8769], ["O", 0.1301, 0.3534, 0.6481], ["O", 0.2717, 0.806, 0.7819], ["O", 0.617, 0.3144, 0.8333], ["O", 0.1581, 0.7981, 0.9622], ["O", 0.9707, 0.0282, 0.8482], ["La", 0.8359, 0.9694, 0.7447], ["La", 0.2088, 0.0043, 0.8658], ["O", 0.5903, 0.8017, 0.7557], ["O", 0.7111, 0.2466, 0.8931], ["O", 0.3883, 0.4098, 0.7044], ["Hf", 0.3845, 0.3001, 0.7405], ["O", 0.3871, 0.1481, 0.9019], ["O", 0.4872, 0.5112, 0.6483], ["Hf", 0.1994, 0.6788, 0.6785], ["O", 0.48, 0.8511, 0.9109], ["O", 0.9034, 0.4746, 0.8514], ["O", 0.5417, 0.2662, 0.7193], ["O", 0.5743, 0.9333, 0.8134], ["O", 0.2079, 0.853, 0.6523], ["O", 0.032, 0.5643, 0.6498], ["O", 0.0157, 0.484, 0.7907], ["O", 0.4388, 0.0455, 0.8533], ["O", 0.357, 0.1762, 0.6528], ["La", 0.7795, 0.4554, 0.9324], ["La", 0.5265, 0.6268, 0.7925], ["Hf", 0.4145, 0.8012, 0.7489], ["O", 0.9659, 0.1632, 0.7012], ["O", 0.1947, 0.8053, 0.9024], ["La", 0.9388, 0.8219, 0.8091], ["O", 0.1658, 0.0579, 0.9697], ["Hf", 0.8039, 0.3962, 0.8115], ["O", 0.6564, 0.8549, 0.6488], ["O", 0.997, 0.7726, 0.8546], ["O", 0.2125, 0.699, 0.8453], ["O", 0.1975, 0.2852, 0.7581], ["Hf", 0.3163, 0.8121, 0.9382], ["La", 0.1639, 0.2004, 0.8072], ["O", 0.8016, 0.5726, 0.8016], ["La", 0.0033, 0.837, 0.9353], ["La", 0.7291, 0.6389, 0.8679], ["O", 0.3449, 0.6836, 0.6511], ["Hf", 0.9029, 0.0115, 0.8877], ["O", 0.3362, 0.664, 0.9582], ["O", 0.8295, 0.1567, 0.6442], ["O", 0.4841, 0.4701, 0.958], ["O", 0.6656, 0.8654, 0.959], ["La", 0.1864, 0.9352, 0.7531], ["O", 0.6865, 0.2904, 0.7761], ["O", 0.1742, 1.0, 0.8134], ["Hf", 0.0521, 0.6448, 0.8759], ["O", 0.8348, 0.3789, 0.7219], ["La", 0.6646, 0.0723, 0.9334], ["O", 0.8208, 0.2183, 0.828], ["La", 0.3052, 0.2518, 0.9338], ["O", 0.772, 0.8559, 0.6998], ["O", 0.455, 0.9747, 0.961], ["O", 0.1644, 0.3219, 0.9629], ["O", 0.1656, 0.8089, 0.7077], ["O", 0.2525, 0.1041, 0.7149], ["Hf", 0.2942, 0.4358, 0.8654], ["O", 0.7266, 0.0015, 0.8677], ["O", 0.8273, 0.1666, 0.7545], ["O", 0.8007, 0.6419, 0.6484], ["O", 0.68, 0.0819, 0.6983], ["O", 0.0828, 0.0405, 0.9059], ["La", 0.9359, 0.7844, 0.6821], ["O", 0.3862, 0.7666, 0.7066], ["La", 0.5416, 0.6704, 0.9302], ["La", 0.1896, 0.2373, 0.6781], ["O", 0.6066, 0.4357, 0.894], ["O", 0.479, 0.0091, 0.7476], ["O", 0.9428, 0.8169, 0.7552], ["O", 0.3314, 0.5514, 0.8242], ["O", 0.7001, 0.3212, 0.6478], ["La", 0.7667, 0.5286, 0.7488], ["O", 0.9205, 0.0299, 0.7936], ["O", 0.9015, 0.6441, 0.9022], ["O", 0.9758, 0.9968, 0.6532], ["O", 0.0165, 0.4655, 0.9001], ["O", 0.7421, 0.5981, 0.7054], ["La", 0.4817, 0.0986, 0.8026], ["O", 0.3469, 0.1625, 0.774], ["O", 0.5346, 0.4707, 0.7618], ["O", 0.817, 0.6562, 0.9598], ["Hf", 0.804, 0.0179, 0.674], ["La", 0.5216, 0.6751, 0.6835], ["Hf", 0.9083, 0.3041, 0.8685], ["O", 0.8712, 0.1912, 0.9592], ["Hf", 0.0445, 0.3511, 0.9353], ["O", 0.0936, 0.3468, 0.8515], ["La", 0.4666, 0.8333, 0.8604], ["Hf", 0.6763, 0.187, 0.7349], ["O", 0.3123, 0.6054, 0.7685], ["La", 0.3771, 0.0293, 0.6871], ["Hf", 0.2066, 0.6215, 0.8043]]}, "definitions": "The barrier for holes is the channel's valence edge less the insulator's, and that for electrons is the insulator's conduction edge less the channel's. By our own rule, the glass's valence edge passes over one filled level for every 20 anions, which in oxides usually puts it 0.2 to 0.7 eV under the highest, and with nitrogen can put it further. Its conduction edge passes over up to as many empty levels that are spread over fewer than ten atoms.", "run_times": ["r²SCAN and HSE06 on the channel's crystal (4 atoms): 11 s on 16 vCPUs (Intel Xeon).", "melt, quench and vibrations of the glass with PET-MAD, 6 runs (100 atoms): 1,805 to 3,463 s each on 4 vCPUs (AMD EPYC).", "r²SCAN relaxation of the glass in the DFT code, 6 runs (100 atoms): 272 to 474 s each on 16 vCPUs (AMD EPYC, Intel Xeon).", "levels of the glass in the DFT code, once with HSE06 and twice with dielectric-dependent PBE0, 6 runs (100 atoms): 453 to 999 s each on 16 vCPUs (AMD EPYC, Intel Xeon).", "melt and quench of the insulator on the channel with PET-MAD, 10 runs (277 atoms): 908 to 1,810 s each on 16 vCPUs (AMD EPYC, Intel Xeon).", "r²SCAN relaxation of the stack in the DFT code, 10 runs (367 atoms): 410 to 1,238 s each on 16 vCPUs (AMD EPYC, Intel Xeon)."]}